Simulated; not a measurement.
{"formula": "Ti2CoCu", "space_group": "Fm-3m", "property": "Bader charges", "method": {"name": "r²SCAN, with Bader's analysis of the density", "program": "our DFT code", "known_error": "In our tests on over 100 crystals, our DFT code's and VASP's mean charges of an element differed by 0.01 e in the median, and by about 0.3 e at most, in perchlorates, where our DFT code's match a calculation with all the electrons."}, "notes": ["A Bader charge is not an oxidation state: in a salt it's usually smaller, and in an alloy it also counts how the atoms share the space.", "Our own script averages the atoms' charges, and gives any maximum of the density on a bond between two like atoms of a non-metal or metalloid to those atoms.", "Electrons between the atoms, as in an electride, count as an atom's unless the density has a maximum there.", "The remaining notes are on the crystal's structure and ground state.", "r²SCAN puts the magnetic metals Cr, Fe and Co too low in energy beside many of their compounds, so one that has been made can seem unstable, most of all where that element is among its competing phases.", "r²SCAN can give a metal moments that are too large, or that the real one lacks, and can choose the wrong order."], "structure": {"cell": {"a": 6.059}, "sites": [["Ti", "8c", 0.25, 0.25, 0.25], ["Co", "4a", 0, 0, 0], ["Cu", "4b", 0.5, 0.5, 0.5]], "relaxed_in": "r²SCAN", "starting_structure": "a calculated one from the Alexandria database"}, "values": {"mean_charges_e": {"Ti": 1.28, "Co": -1.37, "Cu": -1.2}, "mean_basin_volumes_Å3": {"Ti": 10.5, "Co": 17.9, "Cu": 16.7}}, "ground_state": {"method": "r²SCAN", "program": "our DFT code", "energy_above_hull_meV_per_atom": 60, "magnetic_order": "ferrimagnetic"}, "run_times": {"this_property": ["Our DFT code, r²SCAN single point with Bader charges (4 atoms, 16×16×16 k-mesh, spin-polarised): 64 s on 4 vCPUs (Intel Xeon)."]}}